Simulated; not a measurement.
{"formula": "MgHfZnSn", "space_group": "Pmmm", "property": "Bader charges", "method": {"name": "r²SCAN, with Bader's analysis of the density", "program": "our DFT code", "known_error": "In our tests on over 100 crystals, our DFT code's and VASP's mean charges of an element differed by 0.01 e in the median, and by about 0.3 e at most, in perchlorates, where our DFT code's match a calculation with all the electrons."}, "notes": ["A Bader charge is not an oxidation state: in a salt it's usually smaller, and in an alloy it also counts how the atoms share the space.", "Our own script averages the atoms' charges, and gives any maximum of the density on a bond between two like atoms of a non-metal or metalloid to those atoms.", "Electrons between the atoms, as in an electride, count as an atom's unless the density has a maximum there.", "The values leave out spin–orbit coupling."], "values": {"mean_charges_e": {"Mg": 1.52, "Hf": 0.8, "Zn": -0.87, "Sn": -1.44}, "mean_basin_volumes_Å3": {"Mg": 6.2, "Hf": 19.5, "Zn": 21.3, "Sn": 29.9}}, "structure": {"cell": {"a": 4.153, "b": 4.274, "c": 4.33}, "sites": [["Mg", "1a", 0, 0, 0], ["Hf", "1g", 0, 0.5, 0.5], ["Zn", "1f", 0.5, 0.5, 0], ["Sn", "1d", 0.5, 0, 0.5]], "relaxed_in": "r²SCAN", "starting_structure": "a calculated one from the Alexandria database"}, "ground_state": {"method": "r²SCAN", "program": "our DFT code", "energy_above_hull_meV_per_atom": 113, "magnetic_order": "none"}, "run_times": {"this_property": ["Our DFT code, r²SCAN single point with Bader charges (4 atoms, 2,662 k-points): 58 s on 4 vCPUs (Intel Xeon)."]}}